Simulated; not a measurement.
{"material": "MoRh₃ on AlGaN₂(000-1)", "family": "contacts to nitride semiconductors", "design": {"semiconductor": "AlGaN2", "face": "(000-1)", "contact": "MoRh3"}, "name": "MoRh₃ on AlGaN₂(000-1)", "semiconductor": "AlGaN2", "semiconductor_face": "(000-1)", "contact": "MoRh3", "contact_structure": "relaxed from COD 1523677", "contact_space_group": "P6_3/mmc", "spin": "none, so any magnetic order is left out", "terminating_element": null, "segregated_element": null, "method": "Periodic cells of alternating semiconductor and contact, each with two interfaces and its own orientation of the contact, which takes the strain. The learned potential PET-MAD chose each cell's endings and arrangement. Our DFT code then relaxed all but the semiconductor's middle in r²SCAN (PAW, 480 eV). A barrier joins r²SCAN's Fermi level to the bulk's HSE06 band edges through the electrostatic potential in that middle, with spin–orbit coupling in the valence edge. It is the named face's, and the interface energy is the mean of that face's and the opposite one's. The interface energy is against the bulk semiconductor and the strained contact, whose strain energy is the learned potential's, at the chemical potentials given, which are in the middle of any range that is left free, and against the pure element for any added atoms. That with no reservoir has each cell at the potentials that favour it least, of those that the two crystals allow with the difference between the two mixed elements held as given. A relaxation has settled once its forces are under 0.12 eV/Å and the next step promises under 0.03 eV, or once they are under 0.35 eV/Å and two steps have gained under 0.03 eV.", "check_against_measurements": {"summary": "This method failed its comparison with measurements on such contacts. Against published electron barriers of 13 contacts on GaN and AlN, it was 1.16 eV off (root mean square), though studies of n-type and p-type layers differ by more than that among themselves. Within one study, the difference between two contacts was 1.00 eV off, which is worse than the 0.42 eV of predicting none. AlGaN₂, BN, most compounds and interface energies are unchecked. That comparison came before the search was made to favour stoichiometric faces, and a rerun of most of its cases was still worse than predicting none. The calculated gaps of GaN and AlN are 3.15 and 5.61 eV, against a measured 3.43 (Liu et al., MRS Proceedings) and 6.02 (Physical Review B 82, 075208, 2010). So these values are this method's, and aren't known to be a real contact's.", "properties": {}}, "notes": ["with one cell, the barrier is that of the arrangement found, and another search could give a different one", "across this face the ordered alloy is a stack of pure planes, and each face is tried with only three of its four endings, so which parent compound's layer the contact meets, and a surplus of up to a plane, needn't be a preference", "on this polar face the barrier is rough, as the potential's slope in the semiconductor's middle is followed in a straight line to the face", "every interface is clean and at 0 K; the search lets the outer 3 to 4 Å of each crystal mix, which for a reactive metal can take up most or all of the contact, as that may be only 11 Å thick", "the search is short and can miss the lowest arrangement, and the barriers have no image lowering or band bending", "the k-mesh is shifted to leave out the zone's centre, so states at a band's very edge aren't sampled; a negative barrier means that the Fermi level lies in the band, and its size is rough", "VASP supplied the band edges' small steps from the k-mesh to the true extrema, and the spin–orbit shift", "the two mixed elements' chemical potentials differ as the energies of formation of AlN and GaN do, or as nearly as the contact allows", "in choosing the cells, any more or less N than a stoichiometric face has was priced at whichever end of the semiconductor's range of chemical potentials favours it least", "AlGaN₂ is an ordered crystal, which stands for the alloy with equal parts", "the search could add or remove outer atoms, so the element that meets the contact needn't be the one that usually ends this face"], "electron_barrier_eV": 1.69, "hole_barrier_eV": 2.49, "hse06_band_gap_eV": 4.18, "interface_energy_J_per_m2": 2.12, "interface_energy_with_no_reservoir_J_per_m2": 2.33, "values_are": "means over the cells", "cells_without_a_result": 0, "barrier_standard_error_eV": 0.27, "barrier_standard_error_is": "from the 0.27 eV by which such a contact's cells usually scatter", "chemical_potentials_against_the_elements_eV": {"Al": -2.6, "Ga": -0.65, "N": -0.65, "Mo": -0.52, "Rh": -0.17}, "cells": [{"contact_face": "(0001)", "contact_strains_percent": [-0.2, -0.2], "area_angstrom2": 25.7, "formula": "Al12Ga12Mo7N25Rh21", "electron_barrier_eV": 1.69, "hole_barrier_eV": 2.49, "interface_energy_J_per_m2": 2.12, "rough_electron_barrier_at_the_opposite_face_eV": 2.49, "k_mesh": [6, 6, 1], "largest_force_eV_per_angstrom": 0.032, "relaxation_settled": true, "thickest_mixed_layer_angstrom": 0.0, "contact_atoms": 28, "contact_atoms_over_3.6_angstrom_from_the_semiconductors": 20, "structure_from_the_learned_potential": {"lattice_angstrom": [[4.718, 2.724, 0.0], [-4.718, 2.724, 0.0], [1.417, -1.431, 36.212]], "species": ["Rh", "Rh", "Rh", "Mo", "Mo", "Rh", "Rh", "Rh", "N", "Ga", "Ga", "Ga", "N", "N", "N", "Al", "Al", "Al", "N", "N", "N", "Ga", "Ga", "Ga", "N", "N", "N", "Al", "Al", "Al", "N", "N", "N", "Ga", "Ga", "Ga", "N", "N", "N", "Al", "Al", "Al", "N", "N", "N", "Ga", "Ga", "Ga", "N", "N", "N", "Al", "Al", "Al", "N", "N", "N", "Rh", "Rh", "Mo", "Rh", "Rh", "Rh", "Rh", "Mo", "Rh", "Mo", "Rh", "Rh", "Mo", "Rh", "Rh", "Rh", "Rh", "Mo", "Rh", "Rh"], "cartesian_positions_angstrom": [[-3.035, 3.253, -12.947], [-0.636, 4.583, -12.892], [-0.62, 1.879, -12.885], [1.795, 3.236, -12.853], [-1.452, 3.165, -10.784], [1.049, 4.602, -10.72], [3.37, 3.231, -10.632], [1.043, 1.808, -10.606], [0.052, 3.284, -9.617], [3.131, 3.621, -8.07], [1.577, 0.929, -8.043], [0.015, 3.612, -7.741], [0.005, 0.029, -7.311], [-1.615, 2.701, -7.287], [1.619, 2.704, -7.244], [-1.595, 2.712, -5.383], [0.001, 0.021, -5.391], [1.597, 2.713, -5.364], [-3.149, 3.628, -4.8], [-1.566, 0.908, -4.799], [-0.003, 3.633, -4.842], [-3.145, 3.632, -2.846], [-1.573, 0.908, -2.846], [0.0, 3.632, -2.846], [-1.573, 2.724, -2.178], [0.0, 0.0, -2.178], [1.573, 2.724, -2.178], [-1.573, 2.724, -0.286], [0.0, 0.0, -0.286], [1.573, 2.724, -0.286], [-3.145, 3.632, 0.286], [-1.573, 0.908, 0.286], [0.0, 3.632, 0.286], [-3.145, 3.632, 2.252], [-1.573, 0.908, 2.252], [0.0, 3.632, 2.252], [-1.573, 2.724, 2.919], [0.0, 0.0, 2.919], [1.573, 2.724, 2.919], [-1.57, 2.724, 4.805], [0.001, -0.001, 4.804], [1.575, 2.724, 4.804], [-3.146, 3.631, 5.392], [-1.571, 0.908, 5.394], [0.002, 3.63, 5.394], [-3.149, 3.634, 7.343], [0.0, 3.626, 7.343], [-1.567, 0.912, 7.343], [-4.718, 2.713, 8.027], [1.582, 2.729, 8.027], [-1.582, 2.73, 8.029], [0.002, 5.392, 9.902], [1.623, 2.753, 9.901], [-1.619, 2.75, 9.906], [3.215, 3.663, 10.478], [-0.002, 3.557, 10.477], [1.51, 0.949, 10.481], [0.0, 4.441, 12.505], [2.453, 3.215, 12.502], [0.021, 1.82, 12.163], [-2.428, 3.227, 12.503], [0.838, 3.125, 14.59], [-3.983, 3.158, 14.593], [-1.546, 1.869, 14.593], [-1.567, 4.535, 14.616], [-2.366, 3.173, 16.781], [0.005, 1.809, 16.779], [2.374, 3.181, 16.782], [0.012, 4.519, 16.78], [-1.564, 4.536, 18.949], [0.793, 3.168, 18.963], [-3.928, 3.171, 18.961], [-1.57, 1.811, 18.963], [-2.354, 3.188, 21.129], [-0.001, 1.807, 21.142], [2.368, 3.158, 21.136], [0.008, 4.532, 21.14]]}, "structure_relaxed_in_r2scan": {"lattice_angstrom": [[4.718, 2.724, 0.0], [-4.718, 2.724, 0.0], [1.411, -1.485, 36.169]], "species": ["Rh", "Rh", "Rh", "Mo", "Mo", "Rh", "Rh", "Rh", "N", "Ga", "Ga", "Ga", "N", "N", "N", "Al", "Al", "Al", "N", "N", "N", "Ga", "Ga", "Ga", "N", "N", "N", "Al", "Al", "Al", "N", "N", "N", "Ga", "Ga", "Ga", "N", "N", "N", "Al", "Al", "Al", "N", "N", "N", "Ga", "Ga", "Ga", "N", "N", "N", "Al", "Al", "Al", "N", "N", "N", "Rh", "Rh", "Mo", "Rh", "Rh", "Rh", "Rh", "Mo", "Rh", "Mo", "Rh", "Rh", "Mo", "Rh", "Rh", "Rh", "Rh", "Mo", "Rh", "Rh"], "cartesian_positions_angstrom": [[-3.025, 3.31, -12.941], [-0.614, 4.652, -12.934], [-0.608, 1.942, -12.909], [1.805, 3.286, -12.836], [-1.396, 3.295, -10.816], [1.081, 4.631, -10.762], [3.392, 3.282, -10.676], [1.068, 1.861, -10.619], [0.06, 3.34, -9.598], [3.132, 3.618, -8.085], [1.57, 0.93, -8.062], [0.014, 3.612, -7.726], [0.005, 0.031, -7.302], [-1.62, 2.696, -7.286], [1.624, 2.701, -7.242], [-1.599, 2.708, -5.392], [-0.001, 0.022, -5.396], [1.597, 2.711, -5.37], [-3.148, 3.627, -4.792], [-1.568, 0.908, -4.79], [-0.004, 3.632, -4.83], [-3.145, 3.632, -2.846], [-1.573, 0.908, -2.846], [0.0, 3.632, -2.846], [-1.573, 2.724, -2.178], [0.0, 0.0, -2.178], [1.573, 2.724, -2.178], [-1.573, 2.724, -0.286], [0.0, 0.0, -0.286], [1.573, 2.724, -0.286], [-3.145, 3.632, 0.286], [-1.573, 0.908, 0.286], [0.0, 3.632, 0.286], [-3.145, 3.632, 2.252], [-1.573, 0.908, 2.252], [0.0, 3.632, 2.252], [-1.573, 2.724, 2.919], [0.0, 0.0, 2.919], [1.573, 2.724, 2.919], [-1.573, 2.724, 4.809], [0.0, -0.0, 4.809], [1.573, 2.725, 4.809], [-3.146, 3.633, 5.386], [-1.572, 0.909, 5.387], [0.0, 3.631, 5.387], [-3.146, 3.635, 7.344], [-0.0, 3.63, 7.345], [-1.57, 0.91, 7.345], [-4.716, 2.721, 8.009], [1.577, 2.728, 8.01], [-1.577, 2.726, 8.011], [0.001, 5.408, 9.9], [1.608, 2.746, 9.902], [-1.607, 2.744, 9.903], [3.19, 3.652, 10.456], [-0.003, 3.586, 10.454], [1.534, 0.937, 10.461], [-0.001, 4.45, 12.474], [2.444, 3.212, 12.481], [0.006, 1.802, 12.258], [-2.421, 3.224, 12.483], [0.819, 3.132, 14.555], [-3.975, 3.162, 14.556], [-1.557, 1.853, 14.559], [-1.564, 4.537, 14.569], [-2.369, 3.176, 16.749], [0.0, 1.809, 16.731], [2.367, 3.18, 16.75], [-0.0, 4.52, 16.749], [-1.565, 4.535, 18.916], [0.793, 3.166, 18.916], [-3.927, 3.17, 18.914], [-1.571, 1.809, 18.914], [-2.345, 3.179, 21.077], [-0.007, 1.807, 21.104], [2.38, 3.166, 21.085], [0.015, 4.533, 21.073]]}}], "notes_on_the_results": {"notes": ["the search could add or remove atoms at the chemical potentials given, as if from a reservoir, and the interface energy includes what that gained; had the two crystals been their only source, with pure elements left over or the alloy's proportions shifted, the same cells would give 2.33 J/m², or less if those elements reacted in turn"]}, "run_times": ["structure search with the learned potential PET-MAD (77 atoms): 395 s on 16 vCPUs (AMD EPYC).", "r²SCAN relaxation in our DFT code (77 atoms): 207 s on 16 vCPUs (AMD EPYC).", "r²SCAN single point in our DFT code (77 atoms): 518 s on 16 vCPUs (Intel Xeon)."]}